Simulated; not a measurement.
{"formula": "MgSiAsP", "space_group": "Cc", "property": "point defect", "of": {"defect": "Nb on Si's site"}, "method": {"name": "DD-RSH-CAM supercell at one k-point, with the atoms held where r²SCAN left them after a search in PBEsol, and corrected for its size", "program": "VASP 6.6.1, with our DFT code for the band gap and the permittivities, and pydefect 0.10.1 for the correction", "known_error": "Seventeen donors' levels were 0.19 eV from measured ones on average, but the six deeper than 0.1 eV were 0.4 off and the worst 1.7."}, "notes": ["Charges from +1 to −3 were calculated, in a supercell of 48 atoms whose images lie 10.5 Å apart. There, at one mean-value k-point, away from Γ, VASP relaxed 16 defect structures with PBEsol, and then, with r²SCAN, the best at each charge that the defect held. A relaxation stops, often at its first step in the second functional, once it is predicted to gain under 4 meV more in the first or 8 meV in the second, and that gain is counted. One that runs out of steps may have up to 50 meV left. The size correction (after Kumagai and Oba) uses a static permittivity of 10.4 to 10.7 by axis.", "Where Nb has a partly filled d or f shell, its levels are less sure, since its structures and spins are r²SCAN's, and a hybrid too can misplace such a shell.", "Each charge's spin was chosen in PBEsol, at a k-point that splits degenerate levels, so a higher one may be the true one. Only the nearest neighbours are listed, so longer bonds may be left out.", "The remaining notes are on the crystal's structure and ground state.", "The gap in r²SCAN is typically 20 to 30% too narrow, by our tests."], "structure": {"cell": {"a": 8.232, "b": 8.232, "c": 6.594, "beta": 127.78}, "sites": [["Mg", "4a", 0, 0.1317, 0], ["Si", "4a", 0.0118, 0.3802, 0.4996], ["As", "4a", 0.1519, 0.1429, 0.7494], ["P", "4a", 0.1127, 0.3969, 0.2502]], "relaxed_in": "r²SCAN", "starting_structure": "a calculated one from the Open Quantum Materials Database"}, "values": {"host_band_gap_eV": 2.01, "stable_charges": [1, 0, -1], "transition_levels": [{"charges": "+1/0", "above_valence_band_eV": 0.8, "below_conduction_band_eV": 1.21}, {"charges": "0/-1", "above_valence_band_eV": 1.74, "below_conduction_band_eV": 0.27}]}, "ground_state": {"method": "r²SCAN", "program": "our DFT code", "energy_above_hull_meV_per_atom": 2, "magnetic_order": "none"}, "notes_on_the_results": {"notes": ["VASP then ran DD-RSH-CAM on three of the defect's structures and on the perfect cell, with the atoms held. Those are the states that were stable in r²SCAN or might become so, and the hybrid hasn't tested any other charge. The valence-band top is the perfect cell's highest level, moved by r²SCAN's step from its k-point to the true top, and the gap of 2.0 eV is DD-RSH-CAM's by our DFT code. DD-RSH-CAM's share of exact exchange falls from 100% at short range to 12% at long range, which is the inverse of the crystal's electronic permittivity, and is half way between at 0.4 Å.", "As the Fermi level rises through the gap, the defect's charge goes from +1 to 0, then −1. (+1/0) lies 0.80 eV above the valence-band top and 1.21 eV below the conduction-band bottom. (0/−1) lies 1.74 eV above the valence-band top and 0.27 eV below the conduction-band bottom.", "Counting from the valence-band top, the study from r²SCAN's energies, in HSE06's gap of 1.9 eV, has (+1/0) at 0.86 eV; (0/−1) at 1.76 eV. That puts (+1/0) 1.00 eV and (0/−1) 0.11 eV below HSE06's conduction-band bottom.", "At a charge of +1, it has 2 P at 2.39 Å and 2 As at 2.47 Å, where Si had 2 P at 2.26 Å and 2 As at 2.35 Å. At a charge of 0, with one unpaired electron and 83% of the atoms' spin on one Nb, it has 2 P at 2.41 Å and 2 As at 2.49 Å, where Si had 2 P at 2.26 Å and 2 As at 2.35 Å. At a charge of −1, with two unpaired electrons and 88% of the atoms' spin on one Nb, it has 2 P at 2.45 Å and 2 As at 2.54 Å, where Si had 2 P at 2.26 Å and 2 As at 2.35 Å."]}, "run_times": {"this_property": ["Our DFT code, r²SCAN DFPT permittivity and Born charges with their ground state (8 atoms, 80 k-points, further k-points of its own for the field's response): 27 s on 16 vCPUs (AMD EPYC).", "Our DFT code, RPA@r²SCAN dielectric matrix at one q-point with its ground state (8 atoms, 4 k-points, 737 empty bands, 150 eV screening cutoff): 37 s on 16 vCPUs (AMD EPYC).", "Our DFT code, DD-RSH-CAM single point (8 atoms, 60 k-points): 44 s on 16 vCPUs (AMD EPYC).", "Our DFT code, DD-RSH-CAM's screened stand-in single point with band energies (8 atoms, 60 k-points, bands at 4 k-points): 59 s on 16 vCPUs (AMD EPYC).", "Our DFT code, r²SCAN single point (8 atoms, 60 k-points): 7 s on 4 vCPUs (AMD EPYC).", "Our DFT code, HSE06 single point with band energies (8 atoms, 60 k-points, bands at 4 k-points): 65 s on 16 vCPUs (AMD EPYC).", "Our DFT code, r²SCAN single point with band energies (8 atoms, 5×5×5 k-mesh, bands at 4 k-points): 13 s on 4 vCPUs (AMD EPYC).", "Our DFT code, r²SCAN DFPT Γ-point phonons, permittivity and Born charges with their ground state (8 atoms, 80 k-points, further k-points of its own for the field's response): 46 s on 16 vCPUs (AMD EPYC).", "pydefect, finite-size charge corrections, 20 runs: 1 to 3 s each on 4 vCPUs, summing to 45 s.", "Its runs, timed or not, include those on the perfect crystal, and the semilocal search for the defect's structures."]}}